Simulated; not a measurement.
{"formula": "VOCl", "space_group": "Pmmn", "property": "Raman spectrum", "method": {"name": "harmonic modes at Γ, from force constants by displacements in r²SCAN+U+rVV10", "program": "The DFT code, with our own scripts for the modes and their symmetries", "known_error": "In our tests on 11 magnets with a gap, ten of them with a U, half of 62 measured Raman lines were met within 1.2%, and nine in ten within 3.8%."}, "notes": ["Only a few kinds of bond are examined in naming a mode's motion, so it may also stretch others.", "The magnetic order has less symmetry than the atoms, and the modes are averaged over its domains, so any splitting that it causes is left out.", "Scattering by magnons is left out.", "The remaining notes are on the crystal's structure and ground state.", "In our tests on oxides, the gap in r²SCAN with a U missed measured ones by 0.5 eV on average, and was about as often too wide as too narrow.", "r²SCAN+U+rVV10 can choose the wrong magnetic order, or give one to a crystal that really has none."], "caution": "The crystal's structure or ground state is in some doubt; see the notes after the results.", "values": {"lines_allowed_by_symmetry": 9, "strongest_line_cm-1": null, "strongest_line_percent_of_area": null, "strongest_line_efficiency_1e-9_per_cm_per_sr": null, "total_efficiency_1e-9_per_cm_per_sr": null, "lines": [{"frequency_cm-1": 91, "symmetry": "B3g", "kinetic_energy_and_motion": "Cl 99%"}, {"frequency_cm-1": 157, "symmetry": "B2g", "kinetic_energy_and_motion": "Cl 74%, V 26%"}, {"frequency_cm-1": 201, "symmetry": "Ag", "kinetic_energy_and_motion": "Cl 64%, V 33%"}, {"frequency_cm-1": 250, "symmetry": "B3g", "kinetic_energy_and_motion": "V 96%"}, {"frequency_cm-1": 268, "symmetry": "B2g", "kinetic_energy_and_motion": "V 70%, Cl 26%"}, {"frequency_cm-1": 382, "symmetry": "Ag", "kinetic_energy_and_motion": "O 91%; stretches V–O"}, {"frequency_cm-1": 405, "symmetry": "Ag", "kinetic_energy_and_motion": "V 59%, Cl 36%"}, {"frequency_cm-1": 461, "symmetry": "B2g", "kinetic_energy_and_motion": "O 96%; stretches V–O"}, {"frequency_cm-1": 618, "symmetry": "B3g", "kinetic_energy_and_motion": "O 96%; stretches V–O"}], "optical_modes_by_where_symmetry_allows_them": {"Raman": "3Ag + 3B2g + 3B3g", "infrared": "2B1u + 2B2u + 2B3u"}}, "structure": {"origin_choice": 2, "cell": {"a": 3.31, "b": 3.753, "c": 7.917}, "sites": [["V", "2a", 0.25, 0.25, 0.1166], ["O", "2b", 0.25, 0.75, 0.0457], ["Cl", "2b", 0.25, 0.75, 0.6687]], "relaxed_in": "r²SCAN+U+rVV10 (U = 1 eV on V)", "starting_structure": "a measured one from the Crystallography Open Database"}, "ground_state": {"method": "r²SCAN+U+rVV10", "program": "dft", "energy_above_hull_meV_per_atom": 0, "magnetic_order": "antiferromagnetic"}, "notes_on_the_results": {"notes": ["The lines' areas aren't calculated. The DFT code gives a magnet's only in a GGA, and in PBEsol without a U this one has no gap, or almost none.", "A separate calculation of its harmonic spectrum, by frozen waves, found no imaginary mode at its own wavevectors.", "The remaining notes are on the crystal's structure and ground state.", "In its magnetic order, a distortion strains the crystal by up to 0.3%, which is averaged out in the structure that is given."]}, "run_times": {"this_property": ["r²SCAN+U+rVV10 finite-difference Γ-point phonons with their ground state (12 atoms, 72 k-points, spin-polarised): 2.4 min on 16 vCPUs (Intel Xeon).", "PBEsol single point (12 atoms, 63 k-points, spin-polarised): 14 s on 4 vCPUs (Intel Xeon).", "Together these used 40 vCPU-minutes."]}}